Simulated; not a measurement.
{"formula": "Mg3Sc2UN6", "space_group": "C2/m", "property": "spin–orbit splittings at the band edges", "method": {"name": "r²SCAN with spin–orbit coupling", "program": "dft", "known_error": "In our tests on 11 semiconductors with no atom heavier than tellurium, r²SCAN's split-off energies were typically 5% under the measured ones (in Carrier and Wei, arXiv:cond-mat/0403409), while its gaps are usually too narrow, and its spin splittings have had only one test against measurement (Sakano et al., arXiv:1205.3005)."}, "notes": ["The bands, and so the gap, were made self-consistent with spin–orbit coupling, with no atom moved.", "The crystal has an inversion, which with time reversal keeps every level twofold, so no band's spins are split.", "Coordinates of k are in the reciprocal axes of the conventional cell.", "The remaining notes are on the crystal's structure and ground state.", "In our tests against measurement, r²SCAN bound U₂N₃ too strongly, by 0.12 to 0.15 eV per atom, though it had UN's formation energy right.", "The gap in r²SCAN is typically 20 to 30% too narrow, by our tests.", "With spin–orbit coupling a gap in r²SCAN is usually too narrow, so it needn't be nearer the real one than the gap without."], "structure": {"cell": {"a": 5.587, "b": 9.693, "c": 5.438, "beta": 109.87}, "sites": [["Mg", "2a", 0, 0, 0], ["Mg", "4g", 0, 0.3284, 0], ["Sc", "4h", 0, 0.1664, 0.5], ["U", "2d", 0, 0.5, 0.5], ["N", "4i", 0.2531, 0, 0.7328], ["N", "8j", 0.2429, 0.3366, 0.739]], "relaxed_in": "r²SCAN", "starting_structure": "a calculated one from the Alexandria database"}, "values": {"r²SCAN_gap_without_the_coupling_eV": 1.55, "r²SCAN_gap_with_the_coupling_eV": 1.4, "valence_top_at": "zone-boundary point k = (0, 1, 0.5)", "conduction_bottom_at": "zone-boundary point k = (0, 1, 0.5)", "valence_spin_splitting_meV": 0, "valence_spin_splitting_coefficient_α_eV_Å": 0, "conduction_spin_splitting_meV": 0, "conduction_spin_splitting_coefficient_α_eV_Å": 0}, "ground_state": {"method": "r²SCAN", "program": "dft", "energy_above_hull_meV_per_atom": 31, "magnetic_order": "none"}, "notes_on_the_results": {"notes": ["Without the coupling, neither edge is a threefold level that lies clear of the other bands, so no split-off energy is given."]}, "run_times": {"this_property": ["r²SCAN+SOC single point with band energies (12 atoms, 80 k-points, with a search for the band edges over many further k-points): 14 s on 16 vCPUs (Intel Xeon)."]}}